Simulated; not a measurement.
{"formula": "Sr2Mn3As2O2", "space_group": "I4/mmm", "property": "relaxed structure and formation energy", "method": {"name": "r²SCAN", "program": "dft", "known_error": "On magnetic metals in our tests, it missed measured formation enthalpies by 0.08 eV per atom and volumes by 2% on average. Its competing phases and elements may have used any of our builds. Put on one zero, their energies agreed within 0.13 meV per atom in nine of ten, but about one magnetic run in fifty ended in another state."}, "notes": ["The hull is built from a list of measured and predicted phases of these elements, in the same method. Most of those were relaxed by a learned potential and then loosely by DFT, which in a few left the potential's cell as it was.", "In our tests the cohesive energies of 22 transition metals missed by 0.4 eV per atom on average, and a compound carries its elements' errors in proportion.", "The states at the Fermi level are averaged over about 0.1 eV.", "A label such as Mn1 counts that element's sites, in the structure's order.", "Our list of phases has no other structure of this formula, so none was compared.", "r²SCAN can give a metal moments that are too large, or that the real one lacks, and can choose the wrong order.", "r²SCAN's large moments on Mn made several metals' volumes over 5% too large in our tests."], "caution": "Some of these results are doubtful; see the notes after them.", "values": {"formation_energy_eV_per_atom": -1.668, "energy_above_hull_meV_per_atom": 0, "cohesive_energy_eV_per_atom": 4.41, "band_gap_eV": 0.0, "states_at_fermi_level_per_eV_per_atom": 0.27, "unenhanced_sommerfeld_coefficient_mJ_per_K2_per_mol_of_atoms": 0.63, "density_g_per_cm3": 5.45, "volume_Å3_per_atom": 17.68, "magnetic_order": "antiferromagnetic", "kind_of_order_is_decided_in_this_method": true, "net_moment_μB_per_formula_unit": 0.0, "dimensions_of_bonding": 3, "is_polar": false, "nearest_neighbours_Å": {"Mn–O": 2.06, "Mn–As": 2.55, "Sr–O": 2.63}, "neighbours": {"Sr": "4 O at 2.63 Å, 1 Sr at 3.28 Å and 4 As at 3.30 Å [SrO₄As₄ square antiprism]", "Mn1": "4 O at 2.06 Å and 2 As at 3.20 Å [MnO₄As₂ octahedron, uneven bonds]", "Mn2": "4 As at 2.55 Å and 4 Mn at 2.91 Å [MnAs₄ tetrahedron]", "As": "5 Mn (4 at 2.55 and 1 at 3.20 Å) and 4 Sr at 3.30 Å", "O": "2 Mn at 2.06 Å (180° apart) and 4 Sr at 2.63 Å"}, "shortest_distances_of_other_pairs_Å": {"Sr–Mn": 3.34}, "lowest_mixture_of_other_formulas": [{"formula": "SrMn2As2", "space_group": "P-3m1", "share_of_atoms": 0.556, "formation_energy_eV_per_atom": -0.929, "structure_is_from": "the Materials Project"}, {"formula": "Sr4Mn2O7", "space_group": "P2_1/c", "share_of_atoms": 0.241, "formation_energy_eV_per_atom": -2.765, "structure_is_by_analogy": true}, {"formula": "Sr2Mn2O5", "space_group": "Pbam", "share_of_atoms": 0.167, "formation_energy_eV_per_atom": -2.637, "structure_is_from": "the Materials Project"}, {"formula": "Mn", "share_of_atoms": 0.037}], "energy_above_that_mixture_meV_per_atom": -47}, "structure": {"cell": {"a": 4.113, "c": 18.816}, "sites": [["Sr", "4e", 0, 0, 0.4129], ["Mn", "2a", 0, 0, 0], ["Mn", "4d", 0, 0.5, 0.25], ["As", "4e", 0, 0, 0.1699], ["O", "4c", 0, 0.5, 0]], "relaxed_in": "r²SCAN", "before_relaxation": {"source": "a calculated one from the Materials Project", "space_group": "I4/mmm", "cell": {"a": 4.244, "c": 19.345}, "sites": [["Sr", "4e", 0, 0, 0.4154], ["Mn", "2a", 0, 0, 0], ["Mn", "4d", 0, 0.5, 0.25], ["As", "4e", 0, 0, 0.165], ["O", "4c", 0, 0.5, 0]]}}, "measured": ["The measured magnetic order is antiferromagnetic, in a G-type pattern in the Mn₂As₂ layers, at 4 K, by neutron diffraction (quoted by Jiang et al., arXiv:1508.01371, 2015).", "The measured ordered moment of its Mn atoms is 3.4 μB, for Mn in the Mn₂As₂ layers, at 4 K, by neutron diffraction (quoted by Jiang et al., arXiv:1508.01371, 2015).", "The measured Néel temperature is 340 K, for Mn in the Mn₂As₂ layers, by neutron diffraction (quoted by Jiang et al., arXiv:1508.01371, 2015).", "A real order can be non-collinear, or repeat over a longer distance than any of the few arrangements that are calculated.", "An ordered moment that is measured by neutrons includes the orbital part, and in an antiferromagnet is lowered by zero-point fluctuations of the spins, while a calculated one is the spin within a sphere."], "notes_on_the_results": {"notes": ["DFT reaches this structure both by itself and after a learned potential has taken the relaxation's first steps. No distortion of lower symmetry was looked for, except any that an order of spins or orbitals brings, so the crystal may be unstable against one.", "Through its 4 As and 4 O, Sr shares faces with 5 Sr and 4 Mn, edges with 4 Mn, and corners with 8 Sr and 8 Mn. Through its 2 As and 4 O, Mn1 shares faces with 8 Sr, and corners with 12 Mn (Mn–O/As–Mn 126 to 180°). Through its 4 As, Mn2 shares edges with 4 Sr and 4 Mn, and corners with 8 Sr and 8 Mn (Mn–As–Mn 107 to 126°).", "The formation energy is relative to fcc Sr (ferromagnetic in r²SCAN, unlike the real metal; the moments lower that metal by about 8 meV per Sr atom), antiferromagnetic δ-Mn (lower in r²SCAN than its usual form), black As (not its usual form) and O₂ molecules.", "The relaxed crystal is itself among the listed phases, one from the Materials Project, and the Materials Project or the COD lists a sample in its space group.", "In its magnetic order, a distortion strains the crystal by up to 0.2%, which is averaged out in the structure that is given.", "It has no gap, as the valence and conduction bands overlap, by at least 0.26 eV."]}, "run_times": {"relaxation_and_ground_state": ["r²SCAN single point, 6 runs (9 atoms, spin-polarised): from 9 s (64 k-points) to 27 s (576 k-points) on 4 vCPUs (AMD EPYC), summing to 90 s.", "r²SCAN single point, 7 runs (18 atoms, spin-polarised): from 10 s to 18 s (both of those: 128 k-points, light settings) on 16 vCPUs (AMD EPYC), summing to 97 s.", "r²SCAN relaxation, 3 runs (spin-polarised): from 14 s (9 atoms, 256 k-points, 8 steps) to 32 s (18 atoms, 135 k-points, 6 steps) on 16 vCPUs (AMD EPYC), summing to 70 s.", "r²SCAN relaxation (9 atoms, 100 k-points, spin-polarised, 6 steps): 25 s on 4 vCPUs (AMD EPYC).", "r²SCAN single point with band energies, 2 runs (18 atoms, 288 k-points, spin-polarised): 29 s (bands at 24 k-points) and 39 s (bands at 170 k-points) on 16 vCPUs (AMD EPYC).", "Together these used 70 vCPU-minutes."]}}